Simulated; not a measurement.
{"material": "amorphous SiO₂/largely crystalline HfO₂ with an oxide layer of 75% Sm and 25% Al", "family": "dipole layers between amorphous silica and largely crystalline hafnia", "design": {"dopant": "Sm", "codopant": "Al", "share": 25}, "added_cations_1e14_per_cm2": {"Al": 1.81, "Sm": 5.44}, "method": "Learned potentials made this structure. NEP89 quenched the two films, and PET-MAD relaxed them, and then, with every mass set to 25 u, melted the middle of the stack at 5000 K, held it at 3200 K for 4.5 ps, cooled it to 1400 K in 9 ps and then to 100 K, and relaxed it. r²SCAN in our DFT code at 500 eV (PAW, Γ point, dipole correction) then relaxed it for up to 12 steps, towards 0.12 eV/Å. Atoms tagged 0 stayed where the potentials put them, and those tagged 2 moved as one body. The undoped stacks' and crystalline oxides' values were calculated beforehand in our DFT code, with the same PAW files. A threshold shift is the vacuum step of a blank, which is the same stack with a layer of HfO₂, less this stack's. The learned potential is poor for open 4f shells, so it melted Y in place of Sm, and only the DFT relaxation tells the two apart. There Sm is trivalent, with its 4f electrons held in the core, so their levels are left out of the gap.", "check_against_measurements": "This method missed its check: for six elements, differences between mean shifts were 0.32 V off, where 0.25 was allowed and predicting no change gives 0.44. That supports a large change's direction, and not its size. The other quantities are unchecked. Measured with Al alone, in other stacks: +40 mV for each 10¹⁴/cm² (Suarez-Segovia et al., IEEE Electron Device Letters), and +0.12 V for 0.56 nm of its oxide (Zheng et al., IEEE Transactions on Electron Devices, 2022). No measured shift was compared for Sm.", "limits": "There is no silicon channel, gate metal or fixed charge, and the layer was put at the interface by hand. The potentials have no explicit long-range electrostatics. PET-MAD's energies favour large dipoles more than r²SCAN's do, so it probably exaggerates differences between layers. The slab's free faces can set its gap. The melt's height is fixed by an assumed volume for each oxide, which the added thickness mostly repeats.", "note": "This is one small glass. Its step scatters from glass to glass by 0.6 to 1.2 V, depending on the layer, so only the mean of many is a prediction. A state's shares are as our DFT code divides it among the atoms, and another division would give other shares.", "caution": "Some of these results are doubtful; see the notes after them.", "zero_of_the_shifts": "The blank only adds HfO₂ to HfO₂, which should shift nothing, yet its vacuum step lies 0.26 ± 0.05 V from that of the stack with no layer, for an unknown cause. So the zero of these shifts is unsure by about that much, and those from the blank were mostly more negative than the measured ones.", "threshold_shift_of_all_cells_V": {"mean": -0.41, "standard_error": 0.08, "cells": 128, "mean_from_the_stack_with_no_layer": -0.145}, "r2SCAN": {"vacuum_step_hafnia_less_silica_eV": -1.583, "slab_gap_eV": 4.329, "highest_filled_state_shares": {"O": 0.95, "Si": 0.01, "Hf": 0.01, "Sm": 0.03, "Al": 0.0}, "lowest_empty_state_shares": {"O": 0.4, "Si": 0.0, "Hf": 0.6, "Sm": 0.0, "Al": 0.0}, "threshold_shift_V": 0.632, "largest_force_left_eV_per_angstrom": 0.4, "dopants": {"Al": {"effective_coordination_number": 4.82, "oxygen_bond_angstrom": 1.832, "share_of_its_oxygens_on_Si": 0.0, "share_of_its_oxygens_on_Hf": 1.0}, "Sm": {"effective_coordination_number": 5.34, "oxygen_bond_angstrom": 2.326, "share_of_its_oxygens_on_Si": 0.28, "share_of_its_oxygens_on_Hf": 0.72}}, "Si_O_Si_bridges": 45, "oxygens_on_one_Si": 6, "O_O_bonds": 0}, "structure_from_the_learned_potentials": {"cell_angstrom": [10.5, 10.5, 29.0], "elements": "O O O O Si O O Si O O O Si O O Si O O Si O O O O O O O O O O Si O Si O Si O O Si O Si O O O O Si O Si O O Si O O Si Si Si O O Si O O O O O Si Si O Si Si O Si Si Si O O O O O O O O O O Hf Hf Hf Hf Hf O Hf O O Hf Hf O O O O O O O O Hf O O O Hf Hf O Hf O O Hf Hf O Hf O O Hf O O O O O O Hf O O Hf Hf Hf O O Hf Hf Hf O Hf O O O O O O O O O O O Sm Sm O Sm O Sm Al O O O Sm O O Al O Sm O O", "tags": "01000010101100001000110010110110011101110110101010101000111111100011011021212121222121112212122222112212122111122221211112211211211122221111122111111111111111111111", "positions_angstrom": [[1.927, 1.31, 7.631], [7.61, 8.057, 11.803], [3.949, 4.829, 5.86], [0.362, 1.265, 5.51], [1.901, 1.433, 5.998], [4.692, 8.739, 5.376], [6.54, 5.852, 12.759], [2.369, 4.428, 5.99], [0.818, 1.071, 12.247], [0.579, 6.617, 7.434], [0.938, 6.282, 11.72], [5.514, 5.109, 11.765], [9.398, 4.539, 7.211], [5.057, 4.369, 8.061], [8.849, 8.543, 6.056], [2.846, 0.21, 5.484], [0.479, 10.495, 14.58], [0.757, 1.27, 8.748], [10.086, 7.746, 5.334], [2.122, 8.178, 5.855], [8.92, 10.16, 12.583], [8.912, 5.72, 11.666], [7.41, 8.107, 5.423], [7.438, 3.297, 8.436], [5.598, 2.359, 9.964], [5.612, 6.641, 6.67], [4.956, 7.907, 9.506], [2.572, 7.889, 10.475], [5.364, 5.053, 6.63], [0.163, 3.731, 11.828], [4.029, 2.525, 12.859], [6.166, 9.104, 7.494], [8.04, 3.655, 6.959], [2.616, 2.914, 12.172], [0.011, 5.013, 9.543], [9.76, 8.97, 9.019], [9.86, 1.13, 7.943], [1.228, 10.266, 13.149], [4.609, 1.188, 12.062], [1.093, 2.226, 9.964], [2.357, 2.89, 5.436], [8.527, 9.608, 9.862], [7.955, 6.668, 12.598], [6.804, 4.389, 6.149], [1.164, 2.483, 11.584], [1.598, 4.3, 7.446], [4.613, 8.556, 12.065], [5.981, 8.136, 6.186], [6.731, 0.127, 11.373], [1.528, 5.65, 5.235], [5.504, 0.925, 10.697], [9.491, 1.085, 6.356], [6.066, 3.699, 9.19], [8.904, 10.156, 5.904], [3.611, 9.394, 7.682], [0.962, 7.053, 5.916], [2.776, 10.378, 13.683], [0.544, 10.074, 9.115], [10.42, 7.831, 9.988], [0.976, 8.9, 12.306], [6.301, 4.745, 10.393], [8.018, 9.596, 11.408], [4.122, 7.615, 10.883], [8.875, 8.168, 7.63], [4.966, 9.235, 8.573], [0.256, 5.11, 7.949], [4.274, 6.049, 11.339], [10.358, 5.198, 11.168], [3.306, 9.262, 6.082], [1.106, 7.791, 11.119], [4.903, 0.016, 9.533], [8.444, 2.309, 6.136], [2.502, 6.627, 23.703], [2.536, 0.335, 20.13], [2.498, 1.378, 23.706], [2.828, 9.254, 16.312], [6.0, 9.067, 23.761], [9.448, 0.522, 20.01], [4.247, 1.417, 21.751], [5.266, 7.725, 15.213], [9.501, 5.256, 22.231], [4.251, 2.67, 23.335], [0.752, 7.919, 23.333], [9.654, 2.636, 16.538], [7.749, 7.92, 23.333], [4.424, 3.195, 17.9], [0.861, 6.974, 19.727], [2.564, 8.135, 19.922], [7.75, 1.42, 21.751], [0.751, 2.669, 23.334], [0.769, 1.57, 19.654], [2.501, 9.067, 23.765], [4.47, 8.551, 18.208], [0.752, 4.141, 21.945], [0.746, 1.418, 21.749], [2.501, 3.818, 23.763], [9.499, 6.624, 23.703], [7.748, 6.669, 21.748], [2.54, 5.595, 20.054], [2.593, 9.568, 18.432], [5.999, 6.626, 23.703], [9.501, 3.815, 23.756], [3.66, 0.723, 17.821], [2.503, 0.006, 22.236], [9.613, 9.483, 17.945], [6.0, 1.377, 23.706], [6.0, 5.256, 22.232], [8.453, 2.373, 14.963], [9.624, 5.536, 20.163], [4.292, 6.932, 19.69], [4.17, 1.755, 19.48], [7.75, 9.392, 21.945], [6.0, 0.006, 22.236], [9.501, 9.064, 23.757], [6.001, 3.818, 23.76], [7.534, 1.292, 19.444], [4.248, 6.667, 21.746], [5.882, 5.471, 19.972], [6.293, 4.593, 16.289], [2.353, 2.821, 19.499], [5.792, 0.184, 19.857], [4.25, 4.14, 21.946], [4.25, 7.918, 23.333], [9.999, 2.985, 18.701], [9.357, 8.142, 16.421], [7.751, 2.67, 23.334], [7.722, 6.854, 19.64], [6.178, 4.144, 18.317], [4.25, 9.39, 21.946], [0.871, 0.175, 18.186], [0.256, 6.65, 16.459], [3.752, 7.489, 16.394], [9.502, 0.005, 22.234], [0.754, 9.392, 21.947], [2.501, 5.255, 22.233], [7.75, 4.142, 21.944], [6.062, 8.026, 20.173], [4.072, 6.011, 17.839], [7.451, 2.49, 17.691], [6.96, 7.629, 17.88], [0.683, 5.616, 18.204], [9.501, 1.373, 23.706], [0.75, 6.666, 21.749], [9.397, 0.643, 16.742], [8.436, 6.897, 14.118], [1.174, 2.679, 16.416], [2.336, 0.91, 15.708], [8.681, 0.116, 14.636], [7.617, 10.069, 18.334], [7.2, 6.579, 15.913], [9.431, 8.039, 19.498], [6.311, 2.441, 15.514], [9.619, 4.717, 18.556], [2.104, 6.383, 15.839], [5.039, 3.774, 12.588], [7.938, 5.245, 18.393], [4.884, 9.721, 13.73], [6.465, 0.335, 14.835], [0.978, 8.102, 17.906], [6.146, 9.104, 18.748], [4.086, 2.181, 14.46], [2.553, 4.307, 17.901], [9.641, 4.873, 16.536], [6.047, 2.694, 19.814]]}, "structure_after_r2SCAN": {"cell_angstrom": [10.5, 10.5, 29.0], "elements": "O O O O Si O O Si O O O Si O O Si O O Si O O O O O O O O O O Si O Si O Si O O Si O Si O O O O Si O Si O O Si O O Si Si Si O O Si O O O O O Si Si O Si Si O Si Si Si O O O O O O O O O O Hf Hf Hf Hf Hf O Hf O O Hf Hf O O O O O O O O Hf O O O Hf Hf O Hf O O Hf Hf O Hf O O Hf O O O O O O Hf O O Hf Hf Hf O O Hf Hf Hf O Hf O O O O O O O O O O O Sm Sm O Sm O Sm Al O O O Sm O O Al O Sm O O", "tags": "01000010101100001000110010110110011101110110101010101000111111100011011021212121222121112212122222112212122111122221211112211211211122221111122111111111111111111111", "positions_angstrom": [[1.927, 1.31, 7.631], [7.468, 8.137, 11.775], [3.949, 4.829, 5.86], [0.362, 1.265, 5.51], [1.901, 1.433, 5.998], [4.692, 8.739, 5.376], [6.471, 5.93, 12.793], [2.369, 4.428, 5.99], [0.301, 1.242, 11.896], [0.579, 6.617, 7.434], [0.802, 6.357, 11.745], [5.433, 5.18, 11.758], [9.398, 4.539, 7.211], [5.057, 4.369, 8.061], [8.849, 8.543, 6.056], [2.846, 0.21, 5.484], [-0.114, 10.796, 14.362], [0.757, 1.27, 8.748], [10.086, 7.746, 5.334], [2.122, 8.178, 5.855], [9.016, 10.09, 12.4], [8.767, 5.827, 11.521], [7.41, 8.107, 5.423], [7.438, 3.297, 8.436], [5.584, 2.4, 9.953], [5.612, 6.641, 6.67], [4.887, 7.893, 9.474], [2.464, 7.89, 10.449], [5.364, 5.053, 6.63], [-0.058, 3.848, 11.782], [3.751, 2.621, 12.607], [6.166, 9.104, 7.494], [8.04, 3.655, 6.959], [2.397, 3.022, 11.86], [-0.011, 5.088, 9.528], [9.703, 8.996, 8.984], [9.86, 1.13, 7.943], [0.548, 10.455, 12.899], [4.439, 1.281, 11.919], [0.972, 2.433, 9.781], [2.357, 2.89, 5.436], [8.411, 9.63, 9.75], [7.892, 6.747, 12.511], [6.804, 4.389, 6.149], [0.899, 2.617, 11.391], [1.598, 4.3, 7.446], [4.497, 8.766, 11.926], [5.981, 8.136, 6.186], [6.758, 0.267, 11.415], [1.528, 5.65, 5.235], [5.49, 0.973, 10.686], [9.491, 1.085, 6.356], [6.071, 3.729, 9.19], [8.904, 10.156, 5.904], [3.611, 9.394, 7.682], [0.962, 7.053, 5.916], [2.118, 10.815, 13.316], [0.512, 10.095, 9.166], [10.319, 7.845, 9.95], [0.786, 8.957, 12.239], [6.244, 4.791, 10.409], [7.963, 9.636, 11.302], [4.027, 7.704, 10.852], [8.875, 8.168, 7.63], [4.966, 9.235, 8.573], [0.256, 5.11, 7.949], [4.223, 6.163, 11.383], [10.243, 5.309, 11.116], [3.306, 9.262, 6.082], [0.992, 7.846, 11.093], [4.983, 0.017, 9.522], [8.444, 2.309, 6.136], [1.499, 7.006, 23.214], [1.552, 0.684, 19.661], [1.495, 1.757, 23.216], [2.081, 9.566, 15.834], [4.997, 9.446, 23.272], [8.498, 0.918, 19.494], [3.244, 1.796, 21.262], [4.391, 7.855, 14.851], [8.498, 5.635, 21.742], [3.247, 3.049, 22.846], [-0.252, 8.298, 22.844], [8.935, 3.087, 15.995], [6.746, 8.299, 22.844], [3.434, 3.551, 17.498], [-0.163, 7.399, 19.216], [1.584, 8.497, 19.439], [6.746, 1.799, 21.261], [-0.253, 3.048, 22.845], [-0.173, 1.978, 19.18], [1.498, 9.446, 23.276], [3.516, 8.88, 17.78], [-0.251, 4.52, 21.456], [-0.257, 1.797, 21.26], [1.497, 4.198, 23.274], [8.496, 7.003, 23.214], [6.744, 7.048, 21.259], [1.489, 5.976, 19.556], [1.639, 9.915, 17.96], [4.995, 7.005, 23.214], [8.497, 4.194, 23.267], [2.816, 1.034, 17.411], [1.499, 0.385, 21.747], [8.716, 9.948, 17.55], [4.997, 1.756, 23.216], [4.997, 5.635, 21.743], [7.825, 2.684, 14.396], [8.595, 5.903, 19.654], [3.326, 7.319, 19.231], [3.21, 2.121, 19.049], [6.747, 9.772, 21.456], [4.997, 0.385, 21.746], [8.498, 9.443, 23.267], [4.998, 4.197, 23.271], [6.558, 1.658, 18.987], [3.245, 7.046, 21.257], [4.916, 5.844, 19.52], [5.291, 4.909, 15.87], [1.419, 3.183, 19.108], [4.816, 0.544, 19.416], [3.247, 4.519, 21.457], [3.247, 8.297, 22.844], [9.201, 3.454, 18.161], [8.391, 8.73, 15.924], [6.747, 3.049, 22.845], [6.748, 7.245, 19.164], [5.164, 4.494, 17.897], [3.247, 9.77, 21.457], [0.009, 0.66, 17.671], [-0.784, 7.084, 15.755], [2.827, 7.75, 15.972], [8.499, 0.384, 21.744], [-0.249, 9.771, 21.458], [1.497, 5.634, 21.744], [6.746, 4.521, 21.455], [5.095, 8.404, 19.718], [3.154, 6.333, 17.422], [6.518, 2.904, 17.313], [5.988, 8.025, 17.423], [-0.418, 6.153, 17.632], [8.497, 1.752, 23.217], [-0.254, 7.046, 21.26], [8.482, 1.125, 16.391], [8.484, 6.969, 14.006], [0.396, 3.188, 15.863], [1.69, 1.366, 15.345], [8.025, 0.288, 14.33], [6.649, 10.454, 17.892], [6.371, 6.786, 15.563], [8.45, 8.449, 19.055], [5.692, 2.766, 15.094], [8.62, 5.14, 18.007], [1.117, 6.781, 15.397], [4.874, 3.84, 12.541], [6.932, 5.682, 17.837], [4.127, 9.914, 13.699], [5.808, 0.521, 14.615], [-0.006, 8.616, 17.433], [5.182, 9.487, 18.29], [3.574, 2.343, 14.19], [1.496, 4.721, 17.468], [8.622, 5.192, 16.04], [5.074, 3.062, 19.398]]}, "notes_on_the_results": {"known_limit": "Where our DFT code holds a lanthanide's 4f shell in the core, it uses pslibrary's PAW files with an added f projector. That projector was set by agreement with VASP, so a repeat in VASP isn't wholly independent. "}, "run_times": ["melt and quench of 2 cells with the learned potential PET-MAD, 64 runs (164 atoms): 2,030 to 4,439 s each on 4 vCPUs (AMD EPYC, Intel Xeon).", "r²SCAN relaxation in our DFT code, 128 runs (164 atoms): 111 to 1,265 s each on 16 vCPUs (AMD EPYC, Intel Xeon).", "HSE06 single point in our DFT code, 4 runs (164 atoms): 467 to 897 s each on 16 vCPUs (AMD EPYC, Intel Xeon)."]}